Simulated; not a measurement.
{"formula": "Cs2Cd(SeO3)2", "space_group": "R-3m", "property": "spin–orbit splittings at the band edges", "method": {"name": "r²SCAN with spin–orbit coupling", "program": "dft", "known_error": "In our tests on 11 semiconductors with no atom heavier than tellurium, r²SCAN's split-off energies were typically 5% under the measured ones (in Carrier and Wei, arXiv:cond-mat/0403409), while its gaps are usually too narrow, and its spin splittings have had only one test against measurement (Sakano et al., arXiv:1205.3005)."}, "notes": ["The bands, and so the gap, were made self-consistent with spin–orbit coupling, with no atom moved.", "The crystal has an inversion, which with time reversal keeps every level twofold, so no band's spins are split.", "Coordinates of k are in the reciprocal axes of the conventional cell.", "The remaining notes are on the crystal's structure and ground state.", "The gap in r²SCAN is typically 20 to 30% too narrow, by our tests."], "values": {"r²SCAN_gap_without_the_coupling_eV": 4.36, "r²SCAN_gap_with_the_coupling_eV": 4.36, "valence_top_at": "zone-boundary point k = (0, 0, 1.5)", "conduction_bottom_at": "Γ", "valence_spin_splitting_meV": 0, "valence_spin_splitting_coefficient_α_eV_Å": 0, "conduction_spin_splitting_meV": 0, "conduction_spin_splitting_coefficient_α_eV_Å": 0}, "structure": {"cell": {"a": 5.837, "c": 20.978}, "sites": [["Cs", "6c", 0, 0, 0.1993], ["Cd", "3a", 0, 0, 0], ["Se", "6c", 0, 0, 0.3694], ["O", "18h", 0.1527, 0.8473, 0.5962]], "relaxed_in": "r²SCAN", "starting_structure": "a measured one from the Crystallography Open Database"}, "ground_state": {"method": "r²SCAN", "program": "dft", "energy_above_hull_meV_per_atom": 0, "magnetic_order": "none"}, "notes_on_the_results": {"notes": ["Without the coupling, neither edge is a threefold level that lies clear of the other bands, so no split-off energy is given."]}, "run_times": {"this_property": ["r²SCAN+SOC single point with band energies (11 atoms, 4×4×4 k-mesh, with a search for the band edges over many further k-points): 8 s on 16 vCPUs (AMD EPYC)."]}}